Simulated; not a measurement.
{"formula": "K2Mg2AsP", "space_group": "P4mm", "property": "point defect", "of": {"defect": "Ba on K's site", "site": ["K", "1b", 0.5, 0.5, 0.2791]}, "method": {"name": "HSE06 supercell at one k-point, with the atoms held where r²SCAN+rVV10 left them after a search in PBEsol, and corrected for its size", "program": "VASP 6.6.1, with our DFT code for the band gap and the permittivities, and pydefect 0.10.1 for the correction"}, "notes": ["Charges from +1 to −1 were calculated, in a supercell of 48 atoms whose images lie 11.8 Å apart. There, at one mean-value k-point, away from Γ, VASP relaxed eleven defect structures with PBEsol, and then, with r²SCAN+rVV10, the best at each charge that the defect held. A relaxation stops, often at its first step in the second functional, once it is predicted to gain under 4 meV more in the first or 8 meV in the second, and that gain is counted. One that runs out of steps may have up to 50 meV left. The size correction (after Kumagai and Oba) uses a static permittivity of 8.2 to 11.2 by axis. Of two sites it is on the one that is lowest at a charge of +1, by 0.07 eV in PBEsol. Its other charges were started only there, and on another site its levels may differ.", "Only the nearest neighbours are listed, so longer bonds may be left out.", "A shallow level's depth isn't the hybrid's own, since the model takes its mass and permittivity from the study in r²SCAN.", "The remaining notes are on the crystal's structure and ground state.", "The gap in r²SCAN+rVV10 is typically 20 to 30% too narrow, by our tests."], "caution": "Some of these results are doubtful; see the notes after them.", "values": {"host_band_gap_eV": 2.27, "stable_charges": [1, 0], "transition_levels": [{"charges": "+1/0", "above_valence_band_eV": 2.24, "below_conduction_band_eV": 0.03, "kind": "shallow donor"}]}, "structure": {"cell": {"a": 4.481, "c": 7.607}, "sites": [["K", "1a", 0, 0, 0], ["K", "1b", 0.5, 0.5, 0.2791], ["Mg", "2c", 0.5, 0, 0.645], ["As", "1a", 0, 0, 0.4495], ["P", "1b", 0.5, 0.5, 0.8278]], "relaxed_in": "r²SCAN+rVV10", "starting_structure": "a calculated one from the Open Quantum Materials Database"}, "ground_state": {"method": "r²SCAN+rVV10", "program": "our DFT code", "energy_above_hull_meV_per_atom": 2, "magnetic_order": "none"}, "notes_on_the_results": {"notes": ["VASP then ran HSE06 on two of the defect's structures and on the perfect cell, with the atoms held. Those are the states that were stable in r²SCAN or might become so, and the hybrid hasn't tested any other charge. The valence-band top is the perfect cell's highest level, moved by r²SCAN's step from its k-point to the true top, and the gap of 2.3 eV is HSE06's by our DFT code.", "As the Fermi level rises through the gap, the defect's charge goes from +1 to 0. (+1/0) is shallow: no deeper state of its electron was found, and a hydrogen-like model with a calculated band mass of 0.21 free-electron masses binds it by roughly 0.028 eV. No negative state was found to be stable in the gap.", "Counting from the valence-band top, the study from r²SCAN+rVV10's energies, in the same gap, has (+1/0) shallow, about 0.028 eV from the conduction-band bottom by a hydrogen-like model.", "At a charge of +1, it has 4 As at 3.36 Å, 2 P at 3.40 to 4.10 Å, 4 Mg at 3.59 Å and 4 K at 3.92 Å, where K had 4 As at 3.42 Å, 2 P at 3.43 to 4.17 Å, 4 Mg at 3.57 Å and 4 K at 3.81 Å.", "At a charge of −1 the extra electrons spread widely from each of the search's usual starting structures that settled in PBEsol, whose conduction band lies too low. So four distorted starting structures were relaxed again at a k-point where that band lies 0.33 eV higher. None gave a settled structure with those electrons localised in the gap. A DX centre isn't ruled out."], "on_the_method": {"known_error": "Twenty donors' levels were 0.13 eV from measured ones on average, but the eight deeper than 0.1 eV were 0.3 off and the worst 1.2."}}, "run_times": {"this_property": ["Our DFT code, r²SCAN single point, 2 runs (6 atoms): 7 s (75 k-points) and 12 s (294 k-points) on 4 vCPUs (Intel Xeon).", "Our DFT code, r²SCAN single point with band energies, 3 runs (6 atoms): from 5 s (128 k-points, bands at 4 k-points) to 18 s (75 k-points, bands at 64 k-points) on 4 vCPUs, summing to 29 s.", "Our DFT code, HSE06 single point with band energies (6 atoms, 75 k-points, bands at 2 k-points): 14 s on 16 vCPUs (AMD EPYC).", "Our DFT code, r²SCAN DFPT Γ-point phonons, permittivity and Born charges with their ground state (6 atoms, 100 k-points, further k-points of its own for the field's response): 39 s on 4 vCPUs (AMD EPYC).", "pydefect, finite-size charge corrections, 11 runs: 2 to 3 s each on 4 vCPUs (AMD EPYC), summing to 23 s.", "Its runs, timed or not, include those on the perfect crystal, and the semilocal search for the defect's structures."]}}